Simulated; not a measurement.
{"formula": "Zr2MnGe2", "space_group": "P4/mbm", "property": "electric field gradients and quadrupole couplings", "method": {"name": "r²SCAN", "program": "dft", "known_error": "In our tests on 74 crystals, none a known magnet or with a U, 83 quadrupole couplings lay typically 10% from the measured ones, but small ones can be far off, and in four salts with nearly degenerate d orbitals Fe's Mössbauer splittings were mostly 1.6 to 3 times too large."}, "notes": ["The gradients are for atoms at rest. Vzz is the tensor's principal value of largest size. A coupling is the size of eQVzz/h, for the isotope's tabulated quadrupole moment Q (Stone, IAEA, INDC(NDS)-0833, 2021).", "The gradients are those of the magnetic state, whose order, uneven filling of the orbitals or slight distortion can give a site a gradient or an asymmetry that the structure's symmetry forbids. Where it makes a site's atoms differ, the largest is given. An NQR line leaves out the hyperfine field of that order, which would split it.", "The remaining notes are on the crystal's structure and ground state.", "r²SCAN can give a metal moments that are too large, or that the real one lacks, and can choose the wrong order."], "caution": "Some of these results are doubtful; see the notes after them.", "structure": {"cell": {"a": 6.765, "c": 3.934}, "sites": [["Zr", "4g", 0.1726, 0.6726, 0], ["Mn", "2b", 0, 0, 0.5], ["Ge", "4h", 0.3679, 0.8679, 0.5]], "relaxed_in": "r²SCAN", "starting_structure": "a calculated one from the Alexandria database"}, "values": {"sites": {"Zr": {"Vzz_1e21_V_per_m2": -2.24, "asymmetry": 0.78, "isotope": "91Zr", "quadrupole_coupling_size_MHz": 9.54, "highest_NQR_line_MHz": 2.62}, "Mn": {"Vzz_1e21_V_per_m2": -1.13, "asymmetry": 0.0, "Vzz_axis": "along c", "isotope": "55Mn", "quadrupole_coupling_size_MHz": 8.99, "highest_NQR_line_MHz": 2.7}, "Ge": {"Vzz_1e21_V_per_m2": -7.45, "asymmetry": 0.94, "isotope": "73Ge", "quadrupole_coupling_size_MHz": 35.3, "highest_NQR_line_MHz": 5.44}}}, "ground_state": {"method": "r²SCAN", "program": "dft", "energy_above_hull_meV_per_atom": 73, "magnetic_order": "ferromagnetic", "kind_of_order_is_decided_in_this_method": false}, "notes_on_the_results": {"notes": ["By Löwdin's projections, Mn's d orbitals hold 5.60 electrons, and dxy + dx²−y² − (dxz + dyz)/2 − dz² is −0.01, with z along the axis of Vzz. These counts move charge from anions to cations, so they compare only between sites with like neighbours, and to about 0.03 electron. A positive imbalance makes Vzz more positive, but uneven p orbitals, which aren't counted, often outweigh it.", "At Zr and Ge, a coarser mesh of k-points may change the gradient by up to a quarter, or by 0.04 × 10²¹ V/m² where it is small.", "Where the asymmetry is near 1, Vzz's sign and axis say little.", "The remaining notes are on the crystal's structure and ground state.", "The magnetic order is undecided, since the lowest states are too close to rank with confidence."]}, "run_times": {"this_property": ["r²SCAN single point with electric field gradients, 2 runs (10 atoms, spin-polarised): 63 s (2,200 k-points) and 63 s (1,024 k-points) on 16 vCPUs (Intel Xeon).", "r²SCAN single point (10 atoms, 504 k-points, spin-polarised): 38 s on 16 vCPUs (Intel Xeon).", "Together these used 44 vCPU-minutes."]}}